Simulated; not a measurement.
{"formula": "Ba3CrHf2O9", "space_group": "C2/m", "property": "magnetic ground state among collinear orders", "method": {"name": "r²SCAN+U (U = 1 eV on Cr)", "program": "dft", "known_error": "On oxides and halides with a U in our tests, it told rightly whether a magnet has a net moment or is an antiferromagnet in 158 of 184, missed measured ordered moments by 0.3 μB on average, and gave an order to 10 of 11 that really have none. Its competing phases and elements may have used one too. Put on one zero, their energies agreed within 0.13 meV per atom in nine of ten, but about one magnetic run in fifty ended in another state."}, "notes": ["The moments are spins alone, and a site's is that within a sphere whose radius is about 0.4 of its atom's shortest bond.", "The values with spin–orbit coupling rest on a further run, with no atom moved and the spins started along c. All the others leave it out.", "With a U, an order of the d orbitals can distort a crystal far more than it really does."], "caution": "Some of these results are doubtful; see the notes after them.", "structure": {"cell": {"a": 10.05, "b": 5.754, "c": 7.084, "beta": 90.65}, "sites": [["Ba", "2a", 0, 0, 0], ["Ba", "4i", 0.3328, 0, 0.6629], ["Cr", "2c", 0, 0, 0.5], ["Hf", "4i", 0.3329, 0, 0.1738], ["O", "2b", 0, 0.5, 0], ["O", "4e", 0.25, 0.25, 0], ["O", "4i", 0.1649, 0, 0.3397], ["O", "8j", 0.0779, 0.2379, 0.6578]], "relaxed_in": "r²SCAN+U (U = 1 eV on Cr)", "starting_structure": "a calculated one from the Alexandria database"}, "values": {"magnetic_order": "antiferromagnetic", "kind_of_order_is_decided_in_this_method": true, "net_moment_μB_per_formula_unit": 0.0, "site_moments_μB": {"Cr": [1.72, -1.72]}, "with_spin_orbit": {"sizes_of_spin_moments_μB": {"Cr": 1.72}}, "without_it_on_the_same_k_points": {"sizes_of_spin_moments_μB": {"Cr": 1.72}}, "list_of_orders": [{"order": "the ground state's order (spins opposed in none of the Cr–Cr pairs at 5.75 Å, all at 5.79 Å and all at 7.08 Å)", "energy_meV_per_magnetic_atom": -6.7}, {"order": "spins opposed in none of the Cr–Cr pairs at 5.75 Å, all at 5.79 Å and none at 7.08 Å", "energy_meV_per_magnetic_atom": -6.6}, {"order": "spins opposed in all of the Cr–Cr pairs at 5.75 Å, half at 5.79 Å and none at 7.08 Å", "energy_meV_per_magnetic_atom": -3.2}, {"order": "spins opposed in all of the Cr–Cr pairs at 5.75 Å, half at 5.79 Å and all at 7.08 Å", "energy_meV_per_magnetic_atom": -3.0}, {"order": "parallel spins", "energy_meV_per_magnetic_atom": 0}]}, "ground_state": {"method": "r²SCAN+U", "program": "dft", "energy_above_hull_meV_per_atom": 40}, "notes_on_the_results": {"notes": ["By their coarse meshes of k-points, the list's energies can be several meV off.", "The crystal's relaxation began in space group P-3m1 with 15 atoms in the primitive cell, and didn't keep that symmetry.", "Spins are parallel out to 5.75 Å, and opposed in all of the Cr–Cr pairs at 5.79 Å and in all at 7.08 Å.", "This is the lowest state found from 11 collinear starts. The list's distances and energies, per Cr, are from rougher runs with fewer k-points, on the structure relaxed from parallel spins. With the full k-points, and relaxed only where that promised a gain, this state lies 6.7 meV per Cr below parallel spins. Relaxing this order promised next to no gain, so its structure is the one to which the parallel start relaxed. The list leaves out further states, from −0.5 up.", "The electrons with a U may settle in several states, and this is the lowest that a search found in this cell. The orbitals with a U have less symmetry than the starting structure, and the atoms were free to follow. A run that starts from free atoms' orbitals, with high parallel spins, ends instead in a metal. That lies 8 meV per atom above the lowest state that a search of the orbitals finds, with both on a starting guess that a learned potential had relaxed and DFT hadn't.", "In our tests on oxides of tetravalent or pentavalent Cr, so narrow a gap in r²SCAN with a U was typically a quarter of HSE06's. So it may be several times too narrow, though the only one that we could set against measurement was too wide."]}}